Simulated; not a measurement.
{"formula": "Sr2MgGa3Al4", "space_group": "P-4m2", "property": "electric field gradients and quadrupole couplings", "method": {"name": "r²SCAN", "program": "dft", "known_error": "In our tests on 74 crystals, 83 quadrupole couplings of various elements lay typically 10% from the measured ones, and within 25% four times in five, though small ones can be far off."}, "notes": ["The gradients are for atoms at rest. Vzz is the tensor's principal value of largest size. A coupling is the size of eQVzz/h, for the isotope's tabulated quadrupole moment Q (Stone, IAEA, INDC(NDS)-0833, 2021). A site's number counts its element's sites in the structure's order."], "caution": "Some of these results are doubtful; see the notes after them.", "values": {"sites": {"Sr": {"Vzz_1e21_V_per_m2": -2.35, "asymmetry": 0.99, "isotope": "87Sr", "quadrupole_coupling_size_MHz": 17.3, "highest_NQR_line_MHz": 2.64}, "Mg": {"Vzz_1e21_V_per_m2": -1.69, "asymmetry": 0.0, "isotope": "25Mg", "quadrupole_coupling_size_MHz": 8.13, "highest_NQR_line_MHz": 2.44}, "Ga1": {"Vzz_1e21_V_per_m2": -1.53, "asymmetry": 0.0, "isotope": "69Ga", "quadrupole_coupling_size_MHz": 6.32, "highest_NQR_line_MHz": 3.16}, "Ga2": {"Vzz_1e21_V_per_m2": -0.84, "asymmetry": 0.19, "isotope": "69Ga", "quadrupole_coupling_size_MHz": 3.49, "highest_NQR_line_MHz": 1.76}, "Al1": {"Vzz_1e21_V_per_m2": -1.47, "asymmetry": 0.0, "Vzz_axis": "along c", "isotope": "27Al", "quadrupole_coupling_size_MHz": 5.23, "highest_NQR_line_MHz": 1.57}, "Al2": {"Vzz_1e21_V_per_m2": -1.75, "asymmetry": 0.0, "Vzz_axis": "along c", "isotope": "27Al", "quadrupole_coupling_size_MHz": 6.19, "highest_NQR_line_MHz": 1.86}, "Al3": {"Vzz_1e21_V_per_m2": 1.12, "asymmetry": 0.4, "Vzz_axis": "at right angles to c", "isotope": "27Al", "quadrupole_coupling_size_MHz": 3.99, "highest_NQR_line_MHz": 1.16}}}, "structure": {"cell": {"a": 4.404, "c": 11.295}, "sites": [["Sr", "2g", 0, 0.5, 0.2577], ["Mg", "1a", 0, 0, 0], ["Ga", "1b", 0.5, 0.5, 0], ["Ga", "2g", 0, 0.5, 0.6312], ["Al", "1c", 0.5, 0.5, 0.5], ["Al", "1d", 0, 0, 0.5], ["Al", "2g", 0, 0.5, 0.8581]], "relaxed_in": "r²SCAN", "starting_structure": "a calculated one from the Alexandria database"}, "ground_state": {"method": "r²SCAN", "program": "dft", "energy_above_hull_meV_per_atom": 42, "magnetic_order": "none"}, "notes_on_the_results": {"notes": ["By Löwdin's projections, Al1's p orbital along the axis of Vzz holds 0.73 electrons, and the two across it 0.62 each on average; Al2's p orbital along the axis of Vzz holds 0.74 electrons, and the two across it 0.61 each on average; Al3's p orbital along the axis of Vzz holds 0.71 electrons, and the two across it 0.87 each on average. These counts move charge from anions to cations, so they compare only between sites with like neighbours, and to about 0.03 electron. In our tests an imbalance of under 0.2 electron followed the gradient poorly.", "At Sr, Mg, Ga1 and Ga2, a coarser mesh of k-points may change the gradient by up to a quarter, or by 0.04 × 10²¹ V/m² where it is small.", "Where the asymmetry is near 1, Vzz's sign and axis say little."]}, "run_times": {"this_property": ["r²SCAN single point with electric field gradients (10 atoms, 1,690 k-points): 16 s on 16 vCPUs (AMD EPYC).", "r²SCAN single point with electric field gradients (10 atoms, 800 k-points): 35 s on 4 vCPUs (AMD EPYC).", "r²SCAN single point (10 atoms, 384 k-points): 28 s on 4 vCPUs (AMD EPYC).", "Together these used 8.5 vCPU-minutes."]}}